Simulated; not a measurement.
{"formula": "Sc6WO12", "space_group": "R-3", "property": "surface energy and band edges", "of": {"face": "(0 0 0 1)", "termination": "3 O, with 3 O at 0.52 Å and 3 Sc at 0.81 Å beneath it as cut"}, "method": {"name": "r²SCAN on a slab, with HSE06 for the band edges that are marked so", "program": "dft", "known_error": "In our tests on ten faces, ionisation energies were on average 0.4 eV off in HSE06 and 0.8 in r²SCAN, and up to 1.1 and 1.7 too low (MgO), and seven faces' affinities 0.3 and 0.4 eV off on average, and up to 0.9 and 1.2; the surface energy is untested."}, "notes": ["The cut breaks 16.2 Sc–O (2.15 to 2.17 Å) bonds per nm², for the two new faces together.", "The slab is bare and stoichiometric. A learned potential (PET-OMat) chose its cut and starting positions, from which r²SCAN relaxed it, with its middle held. A reconstruction may have been missed.", "The values leave out spin–orbit coupling.", "The remaining notes are on the crystal's structure and ground state.", "In a wide-gap oxide of Ti, V, Nb, Ta, Mo or W, the gap in r²SCAN is typically 0 to 15% below the measured edge of absorption, by our tests."], "values": {"surface_energy_J_per_m2": 0.9, "ionisation_energy_eV": 7.04, "electron_affinity_eV": 3.41, "ionisation_energy_hse06_eV": 7.75, "electron_affinity_hse06_eV": 3.07, "gap_at_face_eV": 3.63, "tensile_surface_stress_averaged_over_directions_N_per_m": 3.0, "outer_atoms_move_out_from_slab_middle_A": {"O": -0.07}}, "structure": {"cell": {"a": 9.242, "c": 8.728}, "sites": [["Sc", "18f", 0.0331, 0.2498, 0.639], ["W", "3a", 0, 0, 0], ["O", "18f", 0.0243, 0.1847, 0.8796], ["O", "18f", 0.0242, 0.2169, 0.3945]], "relaxed_in": "r²SCAN", "starting_structure": "a calculated one from the Materials Cloud three-dimensional crystals database, as copied in the data set Massive Atomic Diversity", "slab": {"atoms": 114, "thickness_A": 17.5, "surface_cell": {"a": 9.24, "b": 9.24, "gamma": 60.0}}}, "ground_state": {"method": "r²SCAN", "program": "dft", "energy_above_hull_meV_per_atom": 0, "magnetic_order": "none"}, "run_times": {"this_property": ["The learned potential PET-OMat, first guess at the structure, which DFT may not use (19 atoms): 11 s on 4 vCPUs (Intel Xeon).", "The learned potential PET-OMat, screening and relaxations of candidate slabs, 3 runs (at most 128 atoms): from 1.8 min (1 face) to 7.5 min (14 faces) on 16 vCPUs (AMD EPYC), summing to 11 min.", "r²SCAN relaxation in a fixed cell, 6 runs (cell with vacuum): from 71 s (38 atoms, 9 k-points, 8 steps) to 4.0 min (114 atoms, 4 k-points, 8 steps) on 16 vCPUs, summing to 14 min.", "r²SCAN single point, 8 runs (cell with vacuum): from 12 s (76 atoms, 4 k-points) to 80 s (95 atoms, 12 k-points) on 16 vCPUs, summing to 4.4 min.", "r²SCAN single point, 4 runs: from 5 s (19 atoms, 81 k-points) to 40 s (38 atoms, 4 k-points, cell with vacuum) on 4 vCPUs, summing to 67 s.", "r²SCAN single point with band energies, 3 runs (cell with vacuum): from 53 s (57 atoms, 16 k-points, bands at 20 k-points) to 2.4 min (95 atoms, 12 k-points, bands at 20 k-points) on 16 vCPUs (AMD EPYC), summing to 5.6 min.", "r²SCAN single point with band energies, 2 runs (19 atoms, bands at 1 k-point): 7 s (3×3×3 k-mesh) and 10 s (54 k-points) on 4 vCPUs (Intel Xeon).", "HSE06 single point with band energies (19 atoms, 3×3×3 k-mesh, bands at 6 k-points): 1.7 min on 16 vCPUs (Intel Xeon).", "HSE06 single point, 3 runs (4 k-points, cell with vacuum): from 4.7 min (38 atoms) to 9.2 min (76 atoms) on 16 vCPUs, summing to 20 min.", "Together these used 15 vCPU-hours.", "These runs were for 3 cuts of its faces together."]}}